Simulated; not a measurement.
{"material": "amorphous Ta₀.₉La₀.₁O₂.₄ on GaN", "family": "amorphous insulators on GaN and silicon carbide", "design": {"channel": "GaN", "host": "Ta", "guest": "La", "share": 0.1, "nitrogen": 0}, "what": "one periodic stack of amorphous Ta₀.₉La₀.₁O₂.₄ and GaN(0001), with two interfaces", "formula": "Ga120La3Ta27H18N120O81", "method": "Quenched from the melt with the learned potential PET-MAD, and partly relaxed in r²SCAN with the channel's inner planes held. The barriers use this stack's line-up, HSE06 edges for the channel, and dielectric-dependent PBE0 edges for the vibrating glass. The channel is two mirrored halves, whose backs are capped with hydrogen and face each other across a gap.", "check_against_measurements": {"summary": "Barriers for holes were compared with 18 photoemission values from three groups, mostly of simple oxides on GaN. A change of insulator within one group's values was 0.63 eV off, against 1.03 eV for predicting no change, but among the metal oxides alone it was hardly better than predicting no change. Barriers for electrons failed the same check (1.6 eV off, no better than no change), and oxynitrides, the interface's own dipole and the other properties are unchecked.", "properties": {"barrier for holes": {"bar": "missed, with an error in a change of 0.63 eV, where 0.5 was allowed and predicting no change gives 1.03", "least_change_taken_as_resolved": "0.65 eV"}}, "failed": {"barrier for electrons": "an error in a change of 1.63 eV, against a bar of 0.50 and 1.60 for predicting no change"}}, "known_limit": "Against 12 measured cases on GaN and SiC, ten of this method's conduction edges were within about 0.8 eV, as often high as low. MgO's was about 3 eV too low, and that of an oxide of Al and Ti 1.5 eV too high. So a change in the barrier for electrons between insulators was no better than predicting none.", "caveats": ["By our own rule, a cell is partly crystallised if its cations' strongest Bragg peak is over half a perfect crystal's. Glassy ones have 0.15 to 0.4 of it, and some lie between.", "The hybrid's gaps of these glasses can miss those of real films by about 2 eV either way. Silica's is 9.9 eV against a measured 8.9 (Afanas'ev and Stesmans, 2000), and MgO's barriers on GaN are 2.3 eV for holes and 0.1 for electrons, against a measured 1.2 and 2.8 (Supardan and colleagues, 2019)."], "against_photoemission": "This very pair wasn't compared. In the check's Ta₂O₅ on GaN, the insulator's conduction edge over the channel's valence edge is 0.78 eV above one group's measured value, and the barrier for holes is 0.44 eV above one group's measured value. This design may miss by another amount.", "quench_ps": 13.8, "partly_crystallised": false, "strongest_bragg_peak_of_the_cations": 0.27, "barriers_ev": {"electrons": 1.281, "holes": 1.136}, "r2scan_gap_at_one_k_point_ev": 2.411, "largest_force_left_ev_angstrom": 0.419, "structure_from_learned_potential": {"lattice_angstrom": [[9.567, 5.524, 0.0], [-9.567, 5.524, 0.0], [0.0, 0.0, 45.526]], "sites_fractional": [["Ga", 0.9967, 0.5002, 0.6155], ["Ga", 0.1546, 0.8276, 0.6163], ["Ga", 0.9958, 0.0064, 0.6183], ["Ga", 0.1633, 0.335, 0.6152], ["Ga", 0.3265, 0.6681, 0.6179], ["Ga", 0.3338, 0.1639, 0.6137], ["Ga", 0.4929, 0.4944, 0.6153], ["Ga", 0.6618, 0.8349, 0.6141], ["Ga", 0.4957, 0.9992, 0.6152], ["Ga", 0.6616, 0.3353, 0.6145], ["Ga", 0.8256, 0.668, 0.6189], ["Ga", 0.8285, 0.169, 0.6168], ["N", 0.161, 0.665, 0.6018], ["N", 0.3248, 0.9909, 0.6019], ["N", 0.1653, 0.1669, 0.603], ["N", 0.3295, 0.5033, 0.6029], ["N", 0.4931, 0.831, 0.6021], ["N", 0.4974, 0.3323, 0.5998], ["N", 0.6598, 0.6651, 0.6028], ["N", 0.8314, 0.0047, 0.6021], ["N", 0.6623, 0.1677, 0.602], ["N", 0.8307, 0.5046, 0.6028], ["N", 0.9911, 0.8367, 0.6039], ["N", 0.9954, 0.3328, 0.6019], ["Ga", 0.1664, 0.6665, 0.5592], ["Ga", 0.3321, 0.9981, 0.559], ["Ga", 0.166, 0.1662, 0.5595], ["Ga", 0.3331, 0.5012, 0.5596], ["Ga", 0.4986, 0.8324, 0.5592], ["Ga", 0.5001, 0.3335, 0.558], ["Ga", 0.6663, 0.6661, 0.5596], ["Ga", 0.8339, 0.0013, 0.5593], ["Ga", 0.6666, 0.1668, 0.5591], ["Ga", 0.8334, 0.5014, 0.5596], ["Ga", 0.9983, 0.8339, 0.5602], ["Ga", 0.9991, 0.3332, 0.5591], ["N", 0.0, 0.5, 0.5452], ["N", 0.1667, 0.8333, 0.5452], ["N", 0.0, 0.0, 0.5452], ["N", 0.1667, 0.3333, 0.5452], ["N", 0.3333, 0.6667, 0.5452], ["N", 0.3333, 0.1667, 0.5452], ["N", 0.5, 0.5, 0.5452], ["N", 0.6667, 0.8333, 0.5452], ["N", 0.5, 0.0, 0.5452], ["N", 0.6667, 0.3333, 0.5452], ["N", 0.8333, 0.6667, 0.5452], ["N", 0.8333, 0.1667, 0.5452], ["Ga", 0.0, 0.5, 0.5022], ["Ga", 0.1667, 0.8333, 0.5022], ["Ga", 0.0, 0.0, 0.5022], ["Ga", 0.1667, 0.3333, 0.5022], ["Ga", 0.3333, 0.6667, 0.5022], ["Ga", 0.3333, 0.1667, 0.5022], ["Ga", 0.5, 0.5, 0.5022], ["Ga", 0.6667, 0.8333, 0.5022], ["Ga", 0.5, 0.0, 0.5022], ["Ga", 0.6667, 0.3333, 0.5022], ["Ga", 0.8333, 0.6667, 0.5022], ["Ga", 0.8333, 0.1667, 0.5022], ["N", 0.1667, 0.6667, 0.4881], ["N", 0.3333, 1.0, 0.4881], ["N", 0.1667, 0.1667, 0.4881], ["N", 0.3333, 0.5, 0.4881], ["N", 0.5, 0.8333, 0.4881], ["N", 0.5, 0.3333, 0.4881], ["N", 0.6667, 0.6667, 0.4881], ["N", 0.8333, 1.0, 0.4881], ["N", 0.6667, 0.1667, 0.4881], ["N", 0.8333, 0.5, 0.4881], ["N", 0.0, 0.8333, 0.4881], ["N", 1.0, 0.3333, 0.4881], ["Ga", 0.1667, 0.6667, 0.4452], ["Ga", 0.3333, 1.0, 0.4452], ["Ga", 0.1667, 0.1667, 0.4452], ["Ga", 0.3333, 0.5, 0.4452], ["Ga", 0.5, 0.8333, 0.4452], ["Ga", 0.5, 0.3333, 0.4452], ["Ga", 0.6667, 0.6667, 0.4452], ["Ga", 0.8333, 1.0, 0.4452], ["Ga", 0.6667, 0.1667, 0.4452], ["Ga", 0.8333, 0.5, 0.4452], ["Ga", 0.0, 0.8333, 0.4452], ["Ga", 1.0, 0.3333, 0.4452], ["N", 0.0, 0.5, 0.4311], ["N", 0.1667, 0.8333, 0.4311], ["N", 0.0, 0.0, 0.4311], ["N", 0.1667, 0.3333, 0.4311], ["N", 0.3333, 0.6667, 0.4311], ["N", 0.3333, 0.1667, 0.4311], ["N", 0.5, 0.5, 0.4311], ["N", 0.6667, 0.8333, 0.4311], ["N", 0.5, 0.0, 0.4311], ["N", 0.6667, 0.3333, 0.4311], ["N", 0.8333, 0.6667, 0.4311], ["N", 0.8333, 0.1667, 0.4311], ["Ga", 0.0, 0.5, 0.3881], ["Ga", 0.1667, 0.8333, 0.3881], ["Ga", 0.0, 0.0, 0.3881], ["Ga", 0.1667, 0.3333, 0.3881], ["Ga", 0.3333, 0.6667, 0.3881], ["Ga", 0.3333, 0.1667, 0.3881], ["Ga", 0.5, 0.5, 0.3881], ["Ga", 0.6667, 0.8333, 0.3881], ["Ga", 0.5, 0.0, 0.3881], ["Ga", 0.6667, 0.3333, 0.3881], ["Ga", 0.8333, 0.6667, 0.3881], ["Ga", 0.8333, 0.1667, 0.3881], ["N", 0.1667, 0.6667, 0.374], ["N", 0.3333, 1.0, 0.374], ["N", 0.1667, 0.1667, 0.374], ["N", 0.3333, 0.5, 0.374], ["N", 0.5, 0.8333, 0.374], ["N", 0.5, 0.3333, 0.374], ["N", 0.6667, 0.6667, 0.374], ["N", 0.8333, 1.0, 0.374], ["N", 0.6667, 0.1667, 0.374], ["N", 0.8333, 0.5, 0.374], ["N", 0.0, 0.8333, 0.374], ["N", 1.0, 0.3333, 0.374], ["H", 0.3333, 1.0, 0.3516], ["H", 0.1667, 0.1667, 0.3516], ["H", 0.3333, 0.5, 0.3516], ["H", 0.5, 0.8333, 0.3516], ["H", 0.6667, 0.6667, 0.3516], ["H", 0.6667, 0.1667, 0.3516], ["H", 0.8333, 0.5, 0.3516], ["H", 0.0, 0.8333, 0.3516], ["H", 1.0, 0.3333, 0.3516], ["Ga", 0.0023, 0.5038, 0.0019], ["Ga", 0.1698, 0.8397, 0.9996], ["Ga", 0.0008, 0.0011, 0.9997], ["Ga", 0.1686, 0.3377, 0.9995], ["Ga", 0.3372, 0.6715, 0.0013], ["Ga", 0.3379, 0.1702, 0.002], ["Ga", 0.5088, 0.5067, 0.0004], ["Ga", 0.6736, 0.8356, 0.9998], ["Ga", 0.5029, 0.9983, 0.0025], ["Ga", 0.6679, 0.3353, 0.999], ["Ga", 0.8418, 0.6718, 0.9993], ["Ga", 0.8386, 0.1673, 0.9984], ["N", 0.1693, 0.6732, 0.0144], ["N", 0.336, 0.0022, 0.0154], ["N", 0.1689, 0.1704, 0.013], ["N", 0.3381, 0.5027, 0.0136], ["N", 0.5064, 0.833, 0.0148], ["N", 0.5036, 0.3373, 0.0143], ["N", 0.6759, 0.6711, 0.0148], ["N", 0.837, 0.003, 0.0145], ["N", 0.6712, 0.1692, 0.0128], ["N", 0.8339, 0.5018, 0.0138], ["N", 0.0044, 0.8374, 0.0144], ["N", 0.0013, 0.3356, 0.0141], ["Ga", 0.1671, 0.6682, 0.0571], ["Ga", 0.333, 0.9996, 0.0576], ["Ga", 0.1665, 0.1671, 0.0566], ["Ga", 0.3341, 0.5, 0.0567], ["Ga", 0.5013, 0.8328, 0.0574], ["Ga", 0.5011, 0.3344, 0.057], ["Ga", 0.6684, 0.6677, 0.0571], ["Ga", 0.8337, 0.0003, 0.0568], ["Ga", 0.6682, 0.1677, 0.0565], ["Ga", 0.8329, 0.5005, 0.0568], ["Ga", 0.0003, 0.8336, 0.0569], ["Ga", 0.9999, 0.333, 0.0569], ["N", 0.0, 0.5, 0.0711], ["N", 0.1667, 0.8333, 0.0711], ["N", 0.0, 0.0, 0.0711], ["N", 0.1667, 0.3333, 0.0711], ["N", 0.3333, 0.6667, 0.0711], ["N", 0.3333, 0.1667, 0.0711], ["N", 0.5, 0.5, 0.0711], ["N", 0.6667, 0.8333, 0.0711], ["N", 0.5, 0.0, 0.0711], ["N", 0.6667, 0.3333, 0.0711], ["N", 0.8333, 0.6667, 0.0711], ["N", 0.8333, 0.1667, 0.0711], ["Ga", 0.0, 0.5, 0.1141], ["Ga", 0.1667, 0.8333, 0.1141], ["Ga", 0.0, 0.0, 0.1141], ["Ga", 0.1667, 0.3333, 0.1141], ["Ga", 0.3333, 0.6667, 0.1141], ["Ga", 0.3333, 0.1667, 0.1141], ["Ga", 0.5, 0.5, 0.1141], ["Ga", 0.6667, 0.8333, 0.1141], ["Ga", 0.5, 0.0, 0.1141], ["Ga", 0.6667, 0.3333, 0.1141], ["Ga", 0.8333, 0.6667, 0.1141], ["Ga", 0.8333, 0.1667, 0.1141], ["N", 0.1667, 0.6667, 0.1282], ["N", 0.3333, 1.0, 0.1282], ["N", 0.1667, 0.1667, 0.1282], ["N", 0.3333, 0.5, 0.1282], ["N", 0.5, 0.8333, 0.1282], ["N", 0.5, 0.3333, 0.1282], ["N", 0.6667, 0.6667, 0.1282], ["N", 0.8333, 1.0, 0.1282], ["N", 0.6667, 0.1667, 0.1282], ["N", 0.8333, 0.5, 0.1282], ["N", 0.0, 0.8333, 0.1282], ["N", 1.0, 0.3333, 0.1282], ["Ga", 0.1667, 0.6667, 0.1711], ["Ga", 0.3333, 1.0, 0.1711], ["Ga", 0.1667, 0.1667, 0.1711], ["Ga", 0.3333, 0.5, 0.1711], ["Ga", 0.5, 0.8333, 0.1711], ["Ga", 0.5, 0.3333, 0.1711], ["Ga", 0.6667, 0.6667, 0.1711], ["Ga", 0.8333, 1.0, 0.1711], ["Ga", 0.6667, 0.1667, 0.1711], ["Ga", 0.8333, 0.5, 0.1711], ["Ga", 0.0, 0.8333, 0.1711], ["Ga", 1.0, 0.3333, 0.1711], ["N", 0.0, 0.5, 0.1852], ["N", 0.1667, 0.8333, 0.1852], ["N", 0.0, 0.0, 0.1852], ["N", 0.1667, 0.3333, 0.1852], ["N", 0.3333, 0.6667, 0.1852], ["N", 0.3333, 0.1667, 0.1852], ["N", 0.5, 0.5, 0.1852], ["N", 0.6667, 0.8333, 0.1852], ["N", 0.5, 0.0, 0.1852], ["N", 0.6667, 0.3333, 0.1852], ["N", 0.8333, 0.6667, 0.1852], ["N", 0.8333, 0.1667, 0.1852], ["Ga", 0.0, 0.5, 0.2282], ["Ga", 0.1667, 0.8333, 0.2282], ["Ga", 0.0, 0.0, 0.2282], ["Ga", 0.1667, 0.3333, 0.2282], ["Ga", 0.3333, 0.6667, 0.2282], ["Ga", 0.3333, 0.1667, 0.2282], ["Ga", 0.5, 0.5, 0.2282], ["Ga", 0.6667, 0.8333, 0.2282], ["Ga", 0.5, 0.0, 0.2282], ["Ga", 0.6667, 0.3333, 0.2282], ["Ga", 0.8333, 0.6667, 0.2282], ["Ga", 0.8333, 0.1667, 0.2282], ["N", 0.1667, 0.6667, 0.2423], ["N", 0.3333, 1.0, 0.2423], ["N", 0.1667, 0.1667, 0.2423], ["N", 0.3333, 0.5, 0.2423], ["N", 0.5, 0.8333, 0.2423], ["N", 0.5, 0.3333, 0.2423], ["N", 0.6667, 0.6667, 0.2423], ["N", 0.8333, 1.0, 0.2423], ["N", 0.6667, 0.1667, 0.2423], ["N", 0.8333, 0.5, 0.2423], ["N", 0.0, 0.8333, 0.2423], ["N", 1.0, 0.3333, 0.2423], ["H", 0.3333, 1.0, 0.2647], ["H", 0.1667, 0.1667, 0.2647], ["H", 0.3333, 0.5, 0.2647], ["H", 0.5, 0.8333, 0.2647], ["H", 0.6667, 0.6667, 0.2647], ["H", 0.6667, 0.1667, 0.2647], ["H", 0.8333, 0.5, 0.2647], ["H", 0.0, 0.8333, 0.2647], ["H", 1.0, 0.3333, 0.2647], ["O", 0.998, 0.9915, 0.9592], ["Ta", 0.149, 0.4653, 0.8236], ["O", 0.5193, 0.9967, 0.6554], ["O", 0.4624, 0.3508, 0.9126], ["O", 0.6982, 0.8299, 0.9599], ["O", 0.2538, 0.4041, 0.8021], ["O", 0.2425, 0.9712, 0.9073], ["O", 0.3047, 0.931, 0.6951], ["O", 0.5562, 0.5421, 0.9614], ["O", 0.5727, 0.483, 0.7043], ["O", 0.5272, 0.1303, 0.9153], ["Ta", 0.0741, 0.1326, 0.8661], ["O", 0.7421, 0.5425, 0.9155], ["Ta", 0.8109, 0.9758, 0.6821], ["O", 0.8525, 0.8512, 0.9141], ["O", 0.7814, 0.786, 0.8023], ["Ta", 0.4356, 0.8158, 0.8386], ["O", 0.1622, 0.0288, 0.7805], ["O", 0.8232, 0.3671, 0.9126], ["O", 0.1766, 0.3857, 0.7161], ["O", 0.3638, 0.1622, 0.9617], ["O", 0.5874, 0.7391, 0.7559], ["Ta", 0.0467, 0.8983, 0.9279], ["O", 0.8893, 0.0329, 0.8541], ["O", 0.9785, 0.4765, 0.6565], ["O", 0.241, 0.3242, 0.8731], ["O", 0.7891, 0.6587, 0.659], ["Ta", 0.2001, 0.8847, 0.7853], ["O", 0.1025, 0.6352, 0.7144], ["O", 0.3871, 0.1544, 0.8522], ["La", 0.9321, 0.5278, 0.7511], ["O", 0.4626, 0.9569, 0.9634], ["O", 0.5276, 0.5011, 0.8564], ["O", 0.9758, 0.2089, 0.8981], ["O", 0.0001, 0.3281, 0.8434], ["O", 0.3815, 0.1567, 0.6517], ["O", 0.3105, 0.8648, 0.757], ["O", 0.1588, 0.3633, 0.9596], ["O", 0.013, 0.5227, 0.9614], ["O", 0.4464, 0.8265, 0.7133], ["Ta", 0.7726, 0.8025, 0.7635], ["O", 0.8283, 0.5072, 0.7022], ["O", 0.7757, 0.5699, 0.8358], ["O", 0.3052, 0.5957, 0.7516], ["O", 0.1029, 0.7742, 0.6553], ["La", 0.7669, 0.7667, 0.8563], ["O", 0.2517, 0.8775, 0.8252], ["O", 0.8409, 0.995, 0.7582], ["O", 0.8738, 0.6882, 0.9578], ["O", 0.5803, 0.0203, 0.8249], ["Ta", 0.4126, 0.4563, 0.8895], ["Ta", 0.7505, 0.6254, 0.699], ["O", 0.0049, 0.7322, 0.9071], ["Ta", 0.8259, 0.3495, 0.6774], ["Ta", 0.4376, 0.7867, 0.7549], ["O", 0.7565, 0.2545, 0.7662], ["Ta", 0.4704, 0.3015, 0.6785], ["O", 0.6467, 0.3244, 0.8736], ["O", 0.3002, 0.6787, 0.6581], ["O", 0.9571, 0.124, 0.7096], ["O", 0.724, 0.0118, 0.9064], ["Ta", 0.1321, 0.2413, 0.6901], ["O", 0.1742, 0.8796, 0.9584], ["O", 0.6671, 0.3427, 0.6563], ["Ta", 0.6295, 0.332, 0.9179], ["O", 0.2751, 0.2897, 0.7592], ["O", 0.9974, 0.2675, 0.7602], ["O", 0.165, 0.1731, 0.8267], ["O", 0.1506, 0.3315, 0.6555], ["O", 0.5534, 0.1967, 0.7026], ["O", 0.4663, 0.4322, 0.6533], ["O", 0.0839, 0.5543, 0.9091], ["O", 0.4168, 0.1164, 0.7881], ["O", 0.4771, 0.3586, 0.8077], ["Ta", 0.5911, 0.13, 0.7923], ["O", 0.2678, 0.6278, 0.8447], ["O", 0.2903, 0.2263, 0.6977], ["O", 0.6847, 0.8701, 0.6538], ["O", 0.6837, 0.2918, 0.8164], ["O", 0.3086, 0.6669, 0.9615], ["Ta", 0.8846, 0.0602, 0.9264], ["O", 0.6652, 0.342, 0.9587], ["Ta", 0.5015, 0.008, 0.6944], ["Ta", 0.3742, 0.0268, 0.9409], ["O", 0.5717, 0.7858, 0.8509], ["O", 0.8711, 0.3058, 0.7146], ["O", 0.9856, 0.0394, 0.6596], ["O", 0.6037, 0.0063, 0.7612], ["O", 0.8205, 0.186, 0.6583], ["Ta", 0.2052, 0.7398, 0.6829], ["O", 0.4207, 0.7804, 0.7973], ["O", 0.0916, 0.9618, 0.8609], ["O", 0.8599, 0.1496, 0.9589], ["O", 0.6969, 0.0345, 0.7066], ["O", 0.033, 0.7287, 0.7801], ["Ta", 0.1877, 0.4014, 0.7589], ["O", 0.7879, 0.8248, 0.7049], ["O", 0.0901, 0.5004, 0.7881], ["O", 0.5831, 0.6498, 0.9031], ["O", 0.813, 0.671, 0.7425], ["La", 0.7778, 0.1784, 0.8699], ["Ta", 0.8127, 0.1435, 0.7428], ["Ta", 0.6197, 0.4018, 0.8384], ["O", 0.3204, 0.5374, 0.9101], ["Ta", 0.2961, 0.2218, 0.7966], ["O", 0.0766, 0.0683, 0.9083], ["Ta", 0.1909, 0.5203, 0.9379], ["Ta", 0.2751, 0.9789, 0.8628], ["O", 0.3932, 0.8985, 0.8713], ["Ta", 0.6892, 0.6805, 0.9368], ["Ta", 0.9283, 0.5561, 0.9272]]}, "structure_after_r2scan": {"lattice_angstrom": [[9.567, 5.524, 0.0], [-9.567, 5.524, 0.0], [0.0, 0.0, 45.526]], "sites_fractional": [["Ga", 0.0009, 0.4993, 0.6154], ["Ga", 0.1578, 0.8262, 0.6157], ["Ga", 0.9977, 0.0011, 0.617], ["Ga", 0.1664, 0.332, 0.6169], ["Ga", 0.3309, 0.6659, 0.617], ["Ga", 0.3372, 0.1627, 0.6144], ["Ga", 0.4966, 0.4921, 0.6163], ["Ga", 0.6653, 0.8339, 0.6156], ["Ga", 0.4999, 0.9985, 0.6155], ["Ga", 0.6659, 0.3337, 0.6151], ["Ga", 0.829, 0.6655, 0.6195], ["Ga", 0.8321, 0.1674, 0.6164], ["N", 0.165, 0.6638, 0.6014], ["N", 0.3287, 0.9901, 0.602], ["N", 0.1685, 0.1653, 0.6031], ["N", 0.3325, 0.4994, 0.6033], ["N", 0.4977, 0.8303, 0.6021], ["N", 0.5012, 0.3307, 0.6002], ["N", 0.6629, 0.6637, 0.6034], ["N", 0.8329, 0.0023, 0.6019], ["N", 0.6657, 0.1666, 0.6019], ["N", 0.8341, 0.5029, 0.6029], ["N", 0.9933, 0.8322, 0.6032], ["N", 0.0006, 0.3318, 0.6021], ["Ga", 0.1668, 0.6663, 0.5591], ["Ga", 0.3327, 0.9982, 0.5592], ["Ga", 0.1667, 0.1665, 0.5597], ["Ga", 0.3334, 0.5002, 0.5599], ["Ga", 0.4995, 0.8325, 0.5594], ["Ga", 0.5006, 0.3334, 0.5584], ["Ga", 0.6665, 0.666, 0.5601], ["Ga", 0.8335, 0.0007, 0.5593], ["Ga", 0.6668, 0.1668, 0.5592], ["Ga", 0.8336, 0.5013, 0.5598], ["Ga", 0.9984, 0.8329, 0.56], ["Ga", 0.0001, 0.3329, 0.5594], ["N", 0.0, 0.5, 0.5452], ["N", 0.1667, 0.8333, 0.5452], ["N", 0.0, 0.0, 0.5452], ["N", 0.1667, 0.3333, 0.5452], ["N", 0.3333, 0.6667, 0.5452], ["N", 0.3333, 0.1667, 0.5452], ["N", 0.5, 0.5, 0.5452], ["N", 0.6667, 0.8333, 0.5452], ["N", 0.5, 0.0, 0.5452], ["N", 0.6667, 0.3333, 0.5452], ["N", 0.8333, 0.6667, 0.5452], ["N", 0.8333, 0.1667, 0.5452], ["Ga", 0.0, 0.5, 0.5022], ["Ga", 0.1667, 0.8333, 0.5022], ["Ga", 0.0, 0.0, 0.5022], ["Ga", 0.1667, 0.3333, 0.5022], ["Ga", 0.3333, 0.6667, 0.5022], ["Ga", 0.3333, 0.1667, 0.5022], ["Ga", 0.5, 0.5, 0.5022], ["Ga", 0.6667, 0.8333, 0.5022], ["Ga", 0.5, 0.0, 0.5022], ["Ga", 0.6667, 0.3333, 0.5022], ["Ga", 0.8333, 0.6667, 0.5022], ["Ga", 0.8333, 0.1667, 0.5022], ["N", 0.1667, 0.6667, 0.4881], ["N", 0.3333, 1.0, 0.4881], ["N", 0.1667, 0.1667, 0.4881], ["N", 0.3333, 0.5, 0.4881], ["N", 0.5, 0.8333, 0.4881], ["N", 0.5, 0.3333, 0.4881], ["N", 0.6667, 0.6667, 0.4881], ["N", 0.8333, 1.0, 0.4881], ["N", 0.6667, 0.1667, 0.4881], ["N", 0.8333, 0.5, 0.4881], ["N", 0.0, 0.8333, 0.4881], ["N", 1.0, 0.3333, 0.4881], ["Ga", 0.1667, 0.6667, 0.4452], ["Ga", 0.3333, 1.0, 0.4452], ["Ga", 0.1667, 0.1667, 0.4452], ["Ga", 0.3333, 0.5, 0.4452], ["Ga", 0.5, 0.8333, 0.4452], ["Ga", 0.5, 0.3333, 0.4452], ["Ga", 0.6667, 0.6667, 0.4452], ["Ga", 0.8333, 1.0, 0.4452], ["Ga", 0.6667, 0.1667, 0.4452], ["Ga", 0.8333, 0.5, 0.4452], ["Ga", 0.0, 0.8333, 0.4452], ["Ga", 1.0, 0.3333, 0.4452], ["N", 0.0, 0.5, 0.4311], ["N", 0.1667, 0.8333, 0.4311], ["N", 0.0, 0.0, 0.4311], ["N", 0.1667, 0.3333, 0.4311], ["N", 0.3333, 0.6667, 0.4311], ["N", 0.3333, 0.1667, 0.4311], ["N", 0.5, 0.5, 0.4311], ["N", 0.6667, 0.8333, 0.4311], ["N", 0.5, 0.0, 0.4311], ["N", 0.6667, 0.3333, 0.4311], ["N", 0.8333, 0.6667, 0.4311], ["N", 0.8333, 0.1667, 0.4311], ["Ga", 0.0, 0.5, 0.3881], ["Ga", 0.1667, 0.8333, 0.3881], ["Ga", 0.0, 0.0, 0.3881], ["Ga", 0.1667, 0.3333, 0.3881], ["Ga", 0.3333, 0.6667, 0.3881], ["Ga", 0.3333, 0.1667, 0.3881], ["Ga", 0.5, 0.5, 0.3881], ["Ga", 0.6667, 0.8333, 0.3881], ["Ga", 0.5, 0.0, 0.3881], ["Ga", 0.6667, 0.3333, 0.3881], ["Ga", 0.8333, 0.6667, 0.3881], ["Ga", 0.8333, 0.1667, 0.3881], ["N", 0.1667, 0.6667, 0.374], ["N", 0.3333, 1.0, 0.374], ["N", 0.1667, 0.1667, 0.374], ["N", 0.3333, 0.5, 0.374], ["N", 0.5, 0.8333, 0.374], ["N", 0.5, 0.3333, 0.374], ["N", 0.6667, 0.6667, 0.374], ["N", 0.8333, 1.0, 0.374], ["N", 0.6667, 0.1667, 0.374], ["N", 0.8333, 0.5, 0.374], ["N", 0.0, 0.8333, 0.374], ["N", 1.0, 0.3333, 0.374], ["H", 0.3333, 1.0, 0.3516], ["H", 0.1667, 0.1667, 0.3516], ["H", 0.3333, 0.5, 0.3516], ["H", 0.5, 0.8333, 0.3516], ["H", 0.6667, 0.6667, 0.3516], ["H", 0.6667, 0.1667, 0.3516], ["H", 0.8333, 0.5, 0.3516], ["H", 0.0, 0.8333, 0.3516], ["H", 1.0, 0.3333, 0.3516], ["Ga", 0.0003, 0.503, 0.002], ["Ga", 0.1678, 0.839, 0.9991], ["Ga", 0.9995, 0.0005, 0.9994], ["Ga", 0.1665, 0.337, 0.9994], ["Ga", 0.3346, 0.6705, 0.0008], ["Ga", 0.3367, 0.1696, 0.0014], ["Ga", 0.506, 0.5058, 0.0001], ["Ga", 0.6719, 0.8351, 0.9999], ["Ga", 0.5009, 0.9973, 0.0022], ["Ga", 0.6666, 0.3354, 0.9987], ["Ga", 0.8384, 0.6693, 0.9996], ["Ga", 0.8372, 0.1667, 0.9986], ["N", 0.1678, 0.6729, 0.0143], ["N", 0.3342, 0.0014, 0.0151], ["N", 0.1678, 0.1697, 0.0128], ["N", 0.3362, 0.5024, 0.0135], ["N", 0.5042, 0.832, 0.0145], ["N", 0.5023, 0.3371, 0.014], ["N", 0.6732, 0.67, 0.0147], ["N", 0.8359, 0.002, 0.0144], ["N", 0.6695, 0.1686, 0.0126], ["N", 0.8321, 0.5005, 0.0141], ["N", 0.0024, 0.8362, 0.014], ["N", 0.9998, 0.3351, 0.0142], ["Ga", 0.167, 0.6683, 0.0571], ["Ga", 0.3327, 0.9996, 0.0574], ["Ga", 0.1664, 0.167, 0.0565], ["Ga", 0.3338, 0.5001, 0.0566], ["Ga", 0.501, 0.8326, 0.0573], ["Ga", 0.5008, 0.3343, 0.0569], ["Ga", 0.668, 0.6674, 0.057], ["Ga", 0.8336, 0.0002, 0.0568], ["Ga", 0.6679, 0.1677, 0.0563], ["Ga", 0.8326, 0.5002, 0.0569], ["Ga", 0.0003, 0.8336, 0.0568], ["Ga", 0.9997, 0.333, 0.0569], ["N", 0.0, 0.5, 0.0711], ["N", 0.1667, 0.8333, 0.0711], ["N", 0.0, 0.0, 0.0711], ["N", 0.1667, 0.3333, 0.0711], ["N", 0.3333, 0.6667, 0.0711], ["N", 0.3333, 0.1667, 0.0711], ["N", 0.5, 0.5, 0.0711], ["N", 0.6667, 0.8333, 0.0711], ["N", 0.5, 0.0, 0.0711], ["N", 0.6667, 0.3333, 0.0711], ["N", 0.8333, 0.6667, 0.0711], ["N", 0.8333, 0.1667, 0.0711], ["Ga", 0.0, 0.5, 0.1141], ["Ga", 0.1667, 0.8333, 0.1141], ["Ga", 0.0, 0.0, 0.1141], ["Ga", 0.1667, 0.3333, 0.1141], ["Ga", 0.3333, 0.6667, 0.1141], ["Ga", 0.3333, 0.1667, 0.1141], ["Ga", 0.5, 0.5, 0.1141], ["Ga", 0.6667, 0.8333, 0.1141], ["Ga", 0.5, 0.0, 0.1141], ["Ga", 0.6667, 0.3333, 0.1141], ["Ga", 0.8333, 0.6667, 0.1141], ["Ga", 0.8333, 0.1667, 0.1141], ["N", 0.1667, 0.6667, 0.1282], ["N", 0.3333, 1.0, 0.1282], ["N", 0.1667, 0.1667, 0.1282], ["N", 0.3333, 0.5, 0.1282], ["N", 0.5, 0.8333, 0.1282], ["N", 0.5, 0.3333, 0.1282], ["N", 0.6667, 0.6667, 0.1282], ["N", 0.8333, 1.0, 0.1282], ["N", 0.6667, 0.1667, 0.1282], ["N", 0.8333, 0.5, 0.1282], ["N", 0.0, 0.8333, 0.1282], ["N", 1.0, 0.3333, 0.1282], ["Ga", 0.1667, 0.6667, 0.1711], ["Ga", 0.3333, 1.0, 0.1711], ["Ga", 0.1667, 0.1667, 0.1711], ["Ga", 0.3333, 0.5, 0.1711], ["Ga", 0.5, 0.8333, 0.1711], ["Ga", 0.5, 0.3333, 0.1711], ["Ga", 0.6667, 0.6667, 0.1711], ["Ga", 0.8333, 1.0, 0.1711], ["Ga", 0.6667, 0.1667, 0.1711], ["Ga", 0.8333, 0.5, 0.1711], ["Ga", 0.0, 0.8333, 0.1711], ["Ga", 1.0, 0.3333, 0.1711], ["N", 0.0, 0.5, 0.1852], ["N", 0.1667, 0.8333, 0.1852], ["N", 0.0, 0.0, 0.1852], ["N", 0.1667, 0.3333, 0.1852], ["N", 0.3333, 0.6667, 0.1852], ["N", 0.3333, 0.1667, 0.1852], ["N", 0.5, 0.5, 0.1852], ["N", 0.6667, 0.8333, 0.1852], ["N", 0.5, 0.0, 0.1852], ["N", 0.6667, 0.3333, 0.1852], ["N", 0.8333, 0.6667, 0.1852], ["N", 0.8333, 0.1667, 0.1852], ["Ga", 0.0, 0.5, 0.2282], ["Ga", 0.1667, 0.8333, 0.2282], ["Ga", 0.0, 0.0, 0.2282], ["Ga", 0.1667, 0.3333, 0.2282], ["Ga", 0.3333, 0.6667, 0.2282], ["Ga", 0.3333, 0.1667, 0.2282], ["Ga", 0.5, 0.5, 0.2282], ["Ga", 0.6667, 0.8333, 0.2282], ["Ga", 0.5, 0.0, 0.2282], ["Ga", 0.6667, 0.3333, 0.2282], ["Ga", 0.8333, 0.6667, 0.2282], ["Ga", 0.8333, 0.1667, 0.2282], ["N", 0.1667, 0.6667, 0.2423], ["N", 0.3333, 1.0, 0.2423], ["N", 0.1667, 0.1667, 0.2423], ["N", 0.3333, 0.5, 0.2423], ["N", 0.5, 0.8333, 0.2423], ["N", 0.5, 0.3333, 0.2423], ["N", 0.6667, 0.6667, 0.2423], ["N", 0.8333, 1.0, 0.2423], ["N", 0.6667, 0.1667, 0.2423], ["N", 0.8333, 0.5, 0.2423], ["N", 0.0, 0.8333, 0.2423], ["N", 1.0, 0.3333, 0.2423], ["H", 0.3333, 1.0, 0.2647], ["H", 0.1667, 0.1667, 0.2647], ["H", 0.3333, 0.5, 0.2647], ["H", 0.5, 0.8333, 0.2647], ["H", 0.6667, 0.6667, 0.2647], ["H", 0.6667, 0.1667, 0.2647], ["H", 0.8333, 0.5, 0.2647], ["H", 0.0, 0.8333, 0.2647], ["H", 1.0, 0.3333, 0.2647], ["O", 0.9973, 0.9916, 0.9589], ["Ta", 0.1768, 0.435, 0.8313], ["O", 0.5368, 0.9958, 0.655], ["O", 0.4527, 0.3474, 0.91], ["O", 0.6962, 0.8288, 0.96], ["O", 0.3002, 0.4103, 0.8054], ["O", 0.2407, 0.9733, 0.9065], ["O", 0.3223, 0.9157, 0.6935], ["O", 0.5497, 0.5417, 0.9608], ["O", 0.5868, 0.4758, 0.7052], ["O", 0.5237, 0.1316, 0.9157], ["Ta", 0.0558, 0.1367, 0.8645], ["O", 0.737, 0.5434, 0.914], ["Ta", 0.8279, 0.967, 0.6823], ["O", 0.8502, 0.8525, 0.9146], ["O", 0.8155, 0.7934, 0.8027], ["Ta", 0.4292, 0.8129, 0.8403], ["O", 0.1949, 0.0154, 0.7865], ["O", 0.8158, 0.3671, 0.9122], ["O", 0.2117, 0.4058, 0.7202], ["O", 0.3601, 0.1588, 0.9611], ["O", 0.6055, 0.7407, 0.7612], ["Ta", 0.0465, 0.9052, 0.9264], ["O", 0.8736, 0.0154, 0.8561], ["O", 0.9917, 0.4807, 0.6565], ["O", 0.2499, 0.3534, 0.8664], ["O", 0.7981, 0.6536, 0.6599], ["Ta", 0.248, 0.8761, 0.7855], ["O", 0.117, 0.6272, 0.7141], ["O", 0.3642, 0.1454, 0.8447], ["La", 0.9514, 0.5175, 0.7512], ["O", 0.4619, 0.9562, 0.9631], ["O", 0.5414, 0.4989, 0.8556], ["O", 0.9683, 0.2111, 0.8989], ["O", 0.0048, 0.2906, 0.8461], ["O", 0.3901, 0.1544, 0.6519], ["O", 0.3423, 0.8791, 0.7502], ["O", 0.1525, 0.36, 0.9597], ["O", 0.0051, 0.5191, 0.9615], ["O", 0.4821, 0.8197, 0.7134], ["Ta", 0.7932, 0.8016, 0.7641], ["O", 0.8439, 0.5033, 0.7031], ["O", 0.7883, 0.5652, 0.8346], ["O", 0.3273, 0.6004, 0.757], ["O", 0.1087, 0.7733, 0.6547], ["La", 0.7652, 0.7555, 0.8542], ["O", 0.2387, 0.8536, 0.8294], ["O", 0.8662, 0.9941, 0.7572], ["O", 0.8595, 0.677, 0.9582], ["O", 0.6049, 0.0123, 0.8279], ["Ta", 0.4213, 0.4676, 0.8878], ["Ta", 0.7642, 0.6195, 0.7002], ["O", 0.0, 0.7339, 0.9077], ["Ta", 0.84, 0.3475, 0.6774], ["Ta", 0.4586, 0.7925, 0.7543], ["O", 0.7793, 0.2504, 0.7673], ["Ta", 0.4835, 0.2963, 0.6793], ["O", 0.6341, 0.3137, 0.8734], ["O", 0.3084, 0.6736, 0.6571], ["O", 0.9809, 0.1263, 0.708], ["O", 0.7163, 0.0078, 0.9074], ["Ta", 0.1609, 0.2629, 0.6946], ["O", 0.1706, 0.8771, 0.9577], ["O", 0.6797, 0.3405, 0.6565], ["Ta", 0.6226, 0.3317, 0.9175], ["O", 0.2734, 0.2673, 0.7633], ["O", 0.0203, 0.2694, 0.7586], ["O", 0.1471, 0.1707, 0.8254], ["O", 0.1622, 0.3273, 0.6575], ["O", 0.5649, 0.1865, 0.7019], ["O", 0.4785, 0.4284, 0.6542], ["O", 0.0785, 0.5545, 0.9092], ["O", 0.4467, 0.0981, 0.7894], ["O", 0.4985, 0.3469, 0.8053], ["Ta", 0.62, 0.1205, 0.7945], ["O", 0.2731, 0.6174, 0.8463], ["O", 0.3086, 0.2276, 0.6997], ["O", 0.691, 0.8654, 0.6552], ["O", 0.7067, 0.2831, 0.8198], ["O", 0.303, 0.6639, 0.961], ["Ta", 0.8787, 0.0591, 0.9265], ["O", 0.6614, 0.3468, 0.9584], ["Ta", 0.5194, 0.9988, 0.6943], ["Ta", 0.3696, 0.0217, 0.9406], ["O", 0.5599, 0.766, 0.8482], ["O", 0.8884, 0.3046, 0.7143], ["O", 0.9828, 0.0142, 0.6574], ["O", 0.6294, 0.9992, 0.7626], ["O", 0.8328, 0.1892, 0.6574], ["Ta", 0.2071, 0.7279, 0.6813], ["O", 0.3996, 0.8112, 0.7974], ["O", 0.088, 0.9657, 0.8607], ["O", 0.856, 0.1481, 0.9592], ["O", 0.7204, 0.0376, 0.7067], ["O", 0.0837, 0.7213, 0.7771], ["Ta", 0.2112, 0.4034, 0.765], ["O", 0.8019, 0.8188, 0.7066], ["O", 0.1138, 0.4668, 0.7948], ["O", 0.58, 0.6516, 0.9027], ["O", 0.8291, 0.6648, 0.7437], ["La", 0.7637, 0.1714, 0.8698], ["Ta", 0.8365, 0.143, 0.7429], ["Ta", 0.6316, 0.397, 0.8367], ["O", 0.3139, 0.5275, 0.9108], ["Ta", 0.3032, 0.2076, 0.8008], ["O", 0.0722, 0.0734, 0.9067], ["Ta", 0.1849, 0.5163, 0.9378], ["Ta", 0.2644, 0.9752, 0.8613], ["O", 0.4047, 0.9116, 0.8717], ["Ta", 0.6867, 0.6797, 0.9369], ["Ta", 0.9222, 0.555, 0.9273]]}, "definitions": "The barrier for holes is the channel's valence edge less the insulator's, and that for electrons is the insulator's conduction edge less the channel's. By our own rule, the glass's valence edge passes over one filled level for every 20 anions, which in oxides usually puts it 0.2 to 0.7 eV under the highest, and with nitrogen can put it further. Its conduction edge passes over up to as many empty levels that are spread over fewer than ten atoms.", "run_times": ["r²SCAN and HSE06 on the channel's crystal (4 atoms): 11 s on 16 vCPUs (Intel Xeon).", "melt, quench and vibrations of the glass with PET-MAD, 6 runs (102 atoms): 1,970 to 2,643 s each on 4 vCPUs (AMD EPYC).", "r²SCAN relaxation of the glass in the DFT code, 6 runs (102 atoms): 142 to 890 s each on 16 vCPUs (AMD EPYC, Intel Xeon).", "levels of the glass in the DFT code, once with HSE06 and twice with dielectric-dependent PBE0, 6 runs (102 atoms): 246 to 553 s each on 16 vCPUs (AMD EPYC).", "melt and quench of the insulator on the channel with PET-MAD, 10 runs (279 atoms): 1,236 to 3,667 s each on 16 vCPUs (AMD EPYC).", "r²SCAN relaxation of the stack in the DFT code, 10 runs (369 atoms): 382 to 1,884 s each on 16 vCPUs (AMD EPYC, Intel Xeon)."]}